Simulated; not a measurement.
{"formula": "Cs2NbOCl5", "space_group": "I4mm", "property": "effective masses", "method": {"name": "r²SCAN+rVV10 without spin–orbit coupling or phonons, as the bare bands' conductivity masses, averaged over each edge's carriers at 300 K", "program": "The DFT code and BoltzTraP2 26.3.1", "known_error": "We have no test on bands as narrow as its holes', whose masses depend strongly on the functional, and whose real carriers often hop as small polarons, while in our tests the electrons' masses of 12 semiconductors were 8% off HSE06's."}, "notes": ["A carrier's mass is the harmonic mean over directions.", "The distance to the next band is the least at one k-point, among the states within 0.1 eV of the edge.", "Coordinates of k are in the reciprocal axes of the conventional cell.", "The remaining notes are on the crystal's structure and ground state.", "The gap of a halide in r²SCAN+rVV10 is typically 25 to 35% too narrow, by our tests."], "structure": {"cell": {"a": 7.01, "c": 10.568}, "sites": [["Cs", "4b", 0, 0.5, 0], ["Nb", "2a", 0, 0, 0.2301], ["O", "2a", 0, 0, 0.0672], ["Cl", "2a", 0, 0, 0.4808], ["Cl", "8c", 0.2431, 0.2431, 0.2514]], "relaxed_in": "r²SCAN+rVV10", "starting_structure": "a calculated one from the Alexandria database"}, "values": {"electron_mass_mₑ": 2.0, "electron_masses_by_direction_mₑ": {"in the ab plane": 1.4, "along c": 19}, "electron_density_of_states_mass_mₑ": 2.8, "effective_density_of_conduction_states_at_300_K_per_cm3": 1.2e+20, "conduction_bottom_at": "zone-boundary point k = (0, 0, 1)", "distance_to_the_next_conduction_band_eV": 1.48, "hole_mass_mₑ": 3.1, "hole_masses_by_direction_mₑ": {"in the ab plane": 3.9, "along c": 2.2}, "hole_density_of_states_mass_mₑ": 4.7, "effective_density_of_valence_states_at_300_K_per_cm3": 2.5e+20, "valence_top_at": "Γ", "distance_to_the_next_valence_band_eV": 0.0}, "ground_state": {"method": "r²SCAN+rVV10", "program": "dft", "energy_above_hull_meV_per_atom": 0, "magnetic_order": "none"}, "notes_on_the_results": {"notes": ["Two bands meet at the valence top, to within 5 meV."]}, "run_times": {"this_property": ["r²SCAN+rVV10 single point with band energies (9 atoms, 75 k-points, bands at 27 k-points): 20 s on 4 vCPUs (Intel Xeon).", "r²SCAN+rVV10 single point with band energies, 4 runs (9 atoms, 75 k-points): from 20 s to 25 s (both of those: bands at 320 k-points) on 16 vCPUs (Intel Xeon), summing to 88 s.", "BoltzTraP2, band interpolation and Boltzmann transport (9 atoms, 5 bands, 340 irreducible k-points): 4 s on 4 vCPUs (Intel Xeon).", "Together these used 25 vCPU-minutes."]}}